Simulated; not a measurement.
{"formula": "Na2SrThS4", "space_group": "P2/m", "property": "effective masses", "method": {"name": "r²SCAN+rVV10 without spin–orbit coupling or phonons, as the bare bands' conductivity masses, averaged over each edge's carriers at 300 K", "program": "The DFT code and BoltzTraP2 26.3.1", "known_error": "We have no test on the bands of thorium, whose masses depend strongly on the functional."}, "notes": ["A carrier's mass is the harmonic mean over directions.", "The distance to the next band is the least at one k-point, among the states within 0.1 eV of the edge.", "In reality an actinide's 5f bands are much changed by spin–orbit coupling and by correlation, which are left out, so the figures for any edge that is made of them are only a rough guide.", "Coordinates of k are in the reciprocal axes of the conventional cell.", "The remaining notes are on the crystal's structure and ground state.", "The gap in r²SCAN+rVV10 is typically 20 to 30% too narrow, by our tests."], "values": {"electron_mass_mₑ": 0.88, "electron_masses_by_direction_mₑ": {"at 2° from [101]": 0.65, "along b": 0.67, "along [10−1]": 2.8}, "electron_density_of_states_mass_mₑ": 1.0, "effective_density_of_conduction_states_at_300_K_per_cm3": 2.5e+19, "conduction_bottom_at": "Γ", "distance_to_the_next_conduction_band_eV": 0.88, "hole_mass_mₑ": 1.9, "hole_masses_by_direction_mₑ": {"at 5° from [101]": 0.84, "along b": 3.3, "at 7° from [10−1]": 8.9}, "hole_density_of_states_mass_mₑ": 5.7, "effective_density_of_valence_states_at_300_K_per_cm3": 3.4e+20, "valence_top_at": "near k = (0.28, 0.06, −0.36)", "distance_to_the_next_valence_band_eV": 0.03}, "structure": {"cell": {"a": 6.973, "b": 4.183, "c": 7.245, "beta": 109.84}, "sites": [["Na", "1a", 0, 0, 0], ["Na", "1f", 0, 0.5, 0.5], ["Sr", "1e", 0.5, 0.5, 0], ["Th", "1g", 0.5, 0, 0.5], ["S", "2m", 0.2617, 0, 0.7349], ["S", "2n", 0.2628, 0.5, 0.2692]], "relaxed_in": "r²SCAN+rVV10", "starting_structure": "a calculated one from the Alexandria database"}, "ground_state": {"method": "r²SCAN+rVV10", "program": "dft", "energy_above_hull_meV_per_atom": 26, "magnetic_order": "none"}, "run_times": {"this_property": ["r²SCAN+rVV10 single point with band energies, 2 runs (8 atoms, 48 k-points): 10 s (bands at 1 k-point) and 21 s (bands at 78 k-points) on 4 vCPUs (Intel Xeon).", "r²SCAN+rVV10 single point with band energies, 4 runs (8 atoms, 48 k-points): from 9 s (bands at 320 k-points) to 14 s (bands at 262 k-points) on 16 vCPUs (Intel Xeon), summing to 44 s.", "BoltzTraP2, band interpolation and Boltzmann transport (8 atoms, 5 bands, 582 irreducible k-points): 7 s on 4 vCPUs (AMD EPYC).", "Together these used 14 vCPU-minutes."]}}